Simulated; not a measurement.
{"formula": "Sr6P2NSe", "space_group": "P2_1/c", "property": "magnetic ground state among collinear orders", "method": {"name": "r²SCAN+rVV10", "program": "dft", "known_error": "On metals with no moment on V to Ni or in an f shell in our tests, it told rightly whether a magnet has a net moment or is an antiferromagnet in 4 of 7, gave moments to 7 of 18 that have no magnetic order, and made weak magnets' moments several times too large. Its competing phases and elements may have used any of our builds. Put on one zero, their energies agreed within 0.13 meV per atom in nine of ten, but about one magnetic run in fifty ended in another state."}, "notes": ["The polarisation is averaged over about 0.1 eV."], "caution": "Some of these results are doubtful; see the notes after them.", "structure": {"cell": {"a": 7.084, "b": 7.932, "c": 12.562, "beta": 124.42}, "sites": [["Sr", "4e", 0.0912, 0.209, 0.4304], ["Sr", "4e", 0.2298, 0.669, 0.4324], ["Sr", "4e", 0.3666, 0.053, 0.2293], ["P", "4e", 0.2068, 0.0956, 0.7483], ["N", "2a", 0, 0, 0], ["Se", "2d", 0.5, 0, 0.5]], "relaxed_in": "r²SCAN+rVV10", "starting_structure": "a calculated one from the Alexandria database"}, "values": {"magnetic_order": "ferromagnetic", "kind_of_order_is_decided_in_this_method": false, "net_moment_μB_per_formula_unit": 0.95, "magnetisation_T": 0.038, "spin_polarisation_at_fermi_level_percent": 84, "list_of_orders": [{"order": "parallel spins", "energy_meV_per_magnetic_atom": 0}, {"order": "no moments", "energy_meV_per_magnetic_atom": 17.2}]}, "ground_state": {"method": "r²SCAN+rVV10", "program": "dft", "energy_above_hull_meV_per_atom": 94}, "notes_on_the_results": {"notes": ["By their coarse meshes of k-points, the list's energies can be several meV off.", "The magnetic order is undecided, since a rougher run with opposed spins, which are slight within the atomic spheres, ended near or below parallel spins and wasn't followed up. The values are for the lowest of the other states. The moment lies between the atoms. DFT often gives a metal weak moments that the real one lacks, so this one's may not be real.", "No state is clearly lower than this one, of those found from eight collinear starts. The list's distances and energies, per Sr, are from rougher runs with fewer k-points, on the structure relaxed from parallel spins. With the full k-points, and relaxed only where that promised a gain, the best other state lies 17.1 meV per Sr higher. Most of the moment lies outside the spheres of the atoms that count as magnetic, so these energies aren't couplings between those atoms' spins. One rougher run, whose opposed spins are slight within the atomic spheres, ended 1.6 meV per Sr above parallel spins, and isn't counted among the other states. So parallel spins may lead by less or not at all.", "It isn't a half-metal: the minority spin has a gap of 1.54 eV, but the Fermi level lies 0.30 eV above it.", "The ground state's bands, in r²SCAN+rVV10, touch or overlap only slightly, and that functional can close a real gap."]}}